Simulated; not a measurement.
{"formula": "Mn5Si1.5Ge1.5", "space_group": "P6_3/mcm", "property": "random alloy", "of": {"alloy": "Mn5(Si1-xGex)3", "x": 0.5}, "method": {"name": "r²SCAN on a special quasirandom cell of 64 atoms, at 0 K and without the entropy of mixing", "program": "The DFT code, and icet 4.0 for the arrangement", "known_error": "We have no test on such alloys, and in our tests on eight alloys of two metals, the mixing energy missed the measured or fitted one by 17 meV per atom on average, and by 48 in Cu–Au."}, "notes": ["In our tests on metals, r²SCAN made strong magnets' moments 14% too large on average, and gave moments to many that have no magnetic order, which can also shift a mixing energy.", "The distances are means over each shared site's 11 nearest atoms."], "structure": {"cell": {"a": 7.068, "c": 4.912}, "sites": [["Mn", "4d", "1/3", "2/3", 0], ["Mn", "6g", 0.2426, 0, 0.25], [{"Si": 0.5, "Ge": 0.5}, "6g", 0.6026, 0, 0.25]], "relaxed_in": "r²SCAN", "starting_structure": "one between the relaxed Mn5Si3 and Mn5Ge3, both begun in the structure of Mn5Si3, which is a measured one from the Crystallography Open Database"}, "values": {"mixing_energy_meV_per_atom": 7.1, "interaction_parameter_eV_per_shared_site": 0.075, "formation_energy_eV_per_atom": -0.279, "net_spin_moment_μB_per_atom": 1.82, "mean_sizes_of_spin_moments_in_atomic_spheres_μB": {"Mn": 3.0, "Ge": 0.16, "Si": 0.18}, "density_g_per_cm3": 6.65, "volume_Å3_per_atom": 13.28, "volume_above_vegards_law_percent": -0.2, "mean_nearest_neighbour_distances_Å": {"Mn–Si": 2.51, "Mn–Ge": 2.55, "Si–Si": 2.8, "Si–Ge": 2.86, "Ge–Ge": 2.9}}, "ground_state": {"method": "r²SCAN", "program": "dft", "energy_above_hull_meV_per_atom": 7}, "notes_on_the_results": {"notes": ["The mixing energy takes the end members on the cell's own k-points, and would be 7.2 meV per atom with them on their usual meshes. In our tests on small cells of metals, the k-points left errors of up to 4 meV per atom in the mixing energy.", "The cell's spins were started in the ferromagnetic order that was found for Mn5Ge3, but any on Si as they lie in Mn5Si3. No other start was tried, so a lower state may exist, and a real alloy's spins may be disordered. The mixing energy is taken from each end member's own lowest state, which for Mn5Si3 is ferromagnetic.", "The structure is the supercell's average, in Mn5Si3's symmetry, and the atoms lie up to 0.10 Å from its sites. A learned potential took the relaxation's first steps, and DFT finished it.", "The formation energy is relative to antiferromagnetic δ-Mn (lower in r²SCAN than its usual form), diamond Ge and diamond Si.", "Another structure of this formula, one from the Materials Project in space group P-62m, lies 6 meV per atom above the crystal."]}, "run_times": {"this_property": ["r²SCAN single point, 3 runs (16 atoms, spin-polarised): from 8 s (80 k-points) to 36 s (288 k-points, light settings) on 4 vCPUs, summing to 55 s.", "r²SCAN single point, 14 runs (spin-polarised): from 6 s (16 atoms, 288 k-points, light settings) to 46 s (32 atoms, 245 k-points) on 16 vCPUs (AMD EPYC), summing to 3.3 min.", "r²SCAN relaxation, 3 runs (spin-polarised): from 11 s (16 atoms, 288 k-points, 6 steps) to 48 s (32 atoms, 96 k-points, 7 steps) on 16 vCPUs (AMD EPYC), summing to 74 s.", "r²SCAN single point, 2 runs (16 atoms, 288 k-points, spin-polarised, light settings): 46 s to 2.4 min each on 16 vCPUs (AMD EPYC).", "r²SCAN single point with band energies (16 atoms, 490 k-points, bands at 120 k-points, spin-polarised): 14 s on 16 vCPUs (AMD EPYC).", "The learned potential PET-OMat, first guess at the structure, which DFT may not use (16 atoms): 10 s on 4 vCPUs (AMD EPYC).", "r²SCAN single point (16 atoms, 80 k-points, spin-polarised): 23 s on 4 vCPUs (Intel Xeon).", "r²SCAN single point, 16 runs (spin-polarised): from 8 s (16 atoms, 288 k-points, light settings) to 11 min (64 atoms, 120 k-points) on 16 vCPUs, summing to 22 min.", "r²SCAN relaxation, 5 runs (spin-polarised): from 29 s (16 atoms, 216 k-points, 6 steps) to 17 min (64 atoms, 54 k-points, 5 steps) on 16 vCPUs (Intel Xeon), summing to 22 min.", "r²SCAN single point with band energies (16 atoms, 480 k-points, bands at 104 k-points, spin-polarised): 25 s on 16 vCPUs (AMD EPYC).", "The learned potential PET-OMat, relaxations of the shaken end members, with the choice of their supercell (64 atoms): 36 s on 4 vCPUs (AMD EPYC).", "icet and the learned potential PET-OMat, search for a special quasirandom structure, and its relaxation to start DFT from (64 atoms): 46 s on 4 vCPUs (AMD EPYC).", "Together these used 14 vCPU-hours.", "Its runs, timed or not, include those on its pure end members."]}}